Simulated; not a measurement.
{"formula": "Ce2YNi2Si2", "space_group": "R-3m", "property": "optical response and colour of a metal", "method": {"name": "r²SCAN", "program": "dft", "known_error": "In our tests on 21 metals, its reflectance near 633 nm missed the measured one by 4 percentage points in the median, but by 19 to 28 in copper, TiN and AuAl₂, and in an earlier test by 38 in VN."}, "notes": ["The spectrum is that of independent particles, without local fields or spin–orbit coupling. The free electrons' damping isn't calculated, but taken as 0.1 eV. The transitions between bands are smeared by 0.1 eV, and their lifetimes, which would smooth peaks and dips, are left out.", "A reflectance is a flat surface's at normal incidence, and the colour is that of its mirror reflection in daylight. They and ε are means over polarisations. The film is free-standing and has that mean ε, and the sunlight is AM1.5G. The sphere is far smaller than the wavelength, and a value for a range is a mean over photon energy.", "These are the figures of the magnetic order that is given, and can change much with that order. The plasma energy and colour can be far off if the moments are false. Correlation, which makes the electrons of a narrow f band heavier, is left out, so the real plasma energies are probably lower. r²SCAN misplaces the f levels of Ce, so the transitions from or to them are unreliable.", "The lowest plasmon is taken as the first energy at which ε₁ rises through zero with an ε₂ under 2, or under 5 if that zero is sharp. The strongest peak of energy loss can lie far higher. Over 8 eV ε₁ often grazes zero, so the plasmon can be many eV wide, and another zero could have counted. Its energy hasn't been tested against measurement.", "The remaining notes are on the crystal's structure and ground state.", "r²SCAN leaves the 4f electron of trivalent Ce at the Fermi level, which can make an insulator a metal. A partly filled 4f shell has several states in r²SCAN, and a calculation can end in one that is up to 0.1 eV per atom above the lowest."], "caution": "The crystal's structure or ground state is in some doubt; see the notes after the results.", "structure": {"cell": {"a": 4.098, "c": 26.926}, "sites": [["Ce", "6c", 0, 0, 0.1366], ["Y", "3a", 0, 0, 0], ["Ni", "6c", 0, 0, 0.406], ["Si", "6c", 0, 0, 0.2626]], "relaxed_in": "r²SCAN", "starting_structure": "a calculated one from the Alexandria database"}, "values": {"unscreened_plasma_energy_of_free_electrons_eV": 2.09, "least_unscreened_plasma_energy_over_polarisations_eV": 2.02, "polarisation_of_plasmon_and_onset": "none, as they are those of the mean ε", "lowest_plasmon_eV": 14.52, "interband_onset_eV": null, "reflectance_percent": {"450 nm": 49, "550 nm": 55, "633 nm": 58, "650 nm": 58}, "permittivity_at_633_nm": {"ε1": -2.4, "ε2": 25}, "interband_ε2": {"0.5 eV": 55, "0.75 eV": 42, "1 eV": 43, "1.25 eV": 38, "1.5 eV": 31, "2 eV": 24, "3 eV": 13, "5 eV": 9.7}, "plasmonic_quality_−ε1/ε2_at_633_nm": 0.1, "colour_CIELAB": {"L*": 79, "a*": 0, "b*": 6, "C*": 6}, "sunlight_absorbed_by_an_opaque_piece_percent": 42, "daylight_through_a_10_nm_film_percent": 23, "width_of_hyperbolic_range_eV": 0.0, "absorption_of_a_small_sphere_in_water_um2_per_um3": {"400 to 700 nm": 16, "700 to 1350 nm": 4.1}, "mean_interband_ε2_from_800_to_2500_nm": 41}, "ground_state": {"method": "r²SCAN", "program": "dft", "energy_above_hull_meV_per_atom": 29, "magnetic_order": "ferromagnetic"}, "notes_on_the_results": {"notes": ["The free electrons' plasma energy is 2.09 eV (2.1 across c and 2.0 along c). The mean ε₁ first rises through zero at 0.29 eV, but with an ε₂ of 105 that is too damped to count as a plasmon. The lowest zero that is sharp, or has little loss, is the plasmon at 14.52 eV.", "The mean ε₂ of the transitions between bands is already over 1 at 0.3 eV, the lowest energy that is looked at, so no onset is given. A clear window, in which it stays under 1 just above the plasmon, is looked for only where the plasmon lies under 5 eV.", "At 633 nm, depending on the polarisation, it reflects 61% across c and 53% along c, a contrast of 8 points.", "The absorption of a small sphere of it in water has no strong, clear peak between 0.5 and 5 eV, but rises to 49 μm² per μm³ by 5 eV. The sphere's plasmon needs ε₁ near −3.5 and a small ε₂.", "From 1.06 eV to 1.86 eV, ε₁ is negative for one polarisation and positive for another, and that is the widest of several such stretches. But to count as hyperbolic it has to be larger in size than ε₂ in both, and no such range is 0.05 eV wide. Within that stretch it comes nearest at 1.40 eV, where ε is 7.0 + 34i across c and −7.1 + 32i along c.", "The remaining notes are on the crystal's structure and ground state.", "DFT often gives a metal weak moments that the real one lacks, so this one's may not be real."]}, "run_times": {"this_property": ["r²SCAN single point with independent-particle optics (7 atoms, 722 k-points, 78 empty bands, k·p interpolation between the k-points, spin-polarised): 79 min on 4 vCPUs (AMD EPYC)."]}}